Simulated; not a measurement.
{"formula": "Ca5GeBr12", "space_group": "C2/m", "property": "lattice thermal conductivity", "of": {"temperature_K": 600}, "method": {"name": "the phonons' Boltzmann equation with three-phonon, four-phonon and isotope scattering, and wave-like tunnelling between branches, on forces from r²SCAN+rVV10", "program": "The DFT code, phono3py 4.13 and FourPhonon 1.3, with our own scripts for the force constants", "known_error": "In our tests near 300 K, some in PBEsol, crystals that were too anharmonic for this method or had imaginary modes came out at 0.3 to 4 times the measured value."}, "notes": ["The crystal is taken as perfectly ordered, and any mixing of its elements on one kind of site, as in a solid solution, would usually lower the conductivity, and greatly if their masses differ widely.", "An element's sites are numbered in the order in which the structure lists them.", "Wavevectors q are in the reciprocal axes of the conventional cell.", "The remaining notes are on the crystal's structure and ground state.", "The gap of a halide in r²SCAN+rVV10 is typically 25 to 35% too narrow, by our tests."], "caution": "Some of these results are doubtful; see the notes after them.", "structure": {"cell": {"a": 7.259, "b": 12.573, "c": 12.726, "beta": 100.96}, "sites": [["Ca", "2a", 0, 0, 0], ["Ca", "4g", 0, 0.3334, 0], ["Ca", "4h", 0, 0.1667, 0.5], ["Ge", "2d", 0, 0.5, 0.5], ["Br", "4i", 0.2156, 0, 0.6239], ["Br", "4i", 0.375, 0, 0.1256], ["Br", "8j", 0.2041, 0.3372, 0.6239], ["Br", "8j", 0.1245, 0.1668, 0.8737]], "relaxed_in": "r²SCAN+rVV10", "starting_structure": "a calculated one from the Alexandria database"}, "values": {"conductivity_W_per_m_K": null}, "ground_state": {"method": "r²SCAN+rVV10", "program": "dft", "energy_above_hull_meV_per_atom": 3, "magnetic_order": "none"}, "notes_on_the_results": {"notes": ["The conductivity isn't settled, since in displacements as large as thermal motion's at 600 K the cubic forces are 34.5% of the harmonic ones, and we trust force constants of the lattice at rest only up to 30%. Its phonons' widths are on average 7.9% of their frequencies. The fitted force constants give no imaginary phonon.", "Much of the heat would pass by tunnelling between modes, which this method overestimates in a crystal of weakly bound layers, chains or molecules. The solution itself came to 0.82 W/(m K), as a mean over directions. That and the figures below may be far off, and count as no values. In our tests, crystals that were too anharmonic mostly came out at 0.4 to 0.9 times their measured conductivities, but CuI at 4 times. The force constants were fitted to the forces in 78 randomly displaced supercells, with Born charges found by perturbation theory with r²SCAN.", "By direction, the solution came to 1.09 W/(m K) along a, 1.10 along b and 0.30 along c, and its principal values are 0.28, 1.09 and 1.10. The lowest lies along the normal to a and b. The lowest isn't settled, since much of it is tunnelling between modes, which this method overestimates across weakly bound layers or chains.", "The heat capacity is 1.30 MJ/(m³ K). In displacements as large as classical thermal motion's, the cubic forces are 35% of the harmonic ones. The strongest bonds set that figure, which says little of a loosely held atom. Over all the modes, most of which carry little heat, the phonons' widths are on average 7.9% of their frequencies, and would be 4.8% without four-phonon scattering. Four-phonon collisions make 25% of the scattering of those that carry the heat.", "Half of the heat is carried by phonons below 34 cm⁻¹, and nine tenths below 80, in a spectrum that reaches 257 and whose widest gap runs from 139 to 169. Half is carried by free paths of over 6.6 nm, in modes that hold 2.3% of the heat capacity. Half is carried by phonons that are faster than 1.7 km/s, and half by those that live longer than 3.6 ps. These medians follow whichever modes still carry the heat, so more scattering can raise them.", "By frequency, in steps of 20 cm⁻¹ from zero, the shares of the heat are 24, 32, 19, 15, 4 and 2%, with 5% above 120. By branch, counted from the lowest at each wavevector, the first 6 carry 12, 17, 14, 7, 6 and 2%, and the other 48 together 42%.", "These are the 8 modes with the largest shares of the heat on this mesh of 350 wavevectors, each with its number of equivalent wavevectors, its frequency, speed and lifetime, and their joint share: branch 3 at q = (0, 1/5, 0), ×2, 18 cm⁻¹, 3.3 km/s, 21 ps, 2.7%; branch 3 at q = (0, 1/5, 1/5), ×4, 20 cm⁻¹, 3.0 km/s, 11 ps, 2.0%; branch 2 at q = (0, 1/5, 0), ×2, 11 cm⁻¹, 2.0 km/s, 41 ps, 1.9%; branch 3 at q = (0, 0, 1/5), ×2, 12 cm⁻¹, 2.3 km/s, 33 ps, 1.9%; branch 3 at q = (1/7, 0, 0), ×2, 22 cm⁻¹, 3.3 km/s, 11 ps, 1.8%; branch 2 at q = (1/7, 0, 0), ×2, 13 cm⁻¹, 1.9 km/s, 31 ps, 1.7%; branch 2 at q = (0, 1/5, 1/5), ×4, 13 cm⁻¹, 1.8 km/s, 20 ps, 1.4%; branch 2 at q = (1/7, 1/5, 0), ×4, 18 cm⁻¹, 2.1 km/s, 14 ps, 1.3%. The modes nearest Γ also stand for the longer waves that the mesh misses, so their shares, and those of the lowest frequencies, depend on the mesh. The four-phonon rates are sampled at random, so the lifetime and share of a mode that is scattered mostly that way can be far off.", "It would be 34% higher without four-phonon scattering, the same with one isotope of each element, and 2% lower by relaxation times, which treat every collision as resisting the flow. Tunnelling between modes gives 26% of it, or 0.21 W/(m K), which is left out of the shares of the heat above. Our own correction for the longest sound waves, which phono3py's mesh samples poorly, gives 8% of the conductivity. In grains of 100 nm, whose walls scatter every phonon, it is 0.74 W/(m K), or 90% as much. That includes 0.21 W/(m K) of tunnelling, which was calculated again with the walls' scattering added to the modes' widths. Of the heat in those grains, tunnelling aside, half is carried below 39 cm⁻¹ and nine tenths below 85, and the lowest three branches carry 38%. Tunnelling isn't calculated again for the mean values without four-phonon scattering and with one isotope of each element, but is held at 0.21 W/(m K).", "By the fitted force constants, the lowest optical mode at Γ is 22 cm⁻¹, moving the atoms mostly along a, with 77% of its kinetic energy on Br (27% on Br4 and 25% on Br3) and 17% on Ca; and the lowest mode of the waves that double the cell, at q = (0, 0, 1/2), is 15 cm⁻¹, moving the atoms mostly along a, with 75% of its kinetic energy on Br (51% on Br3 and 24% on Br1), 13% on Ca (13% on Ca3) and 12% on Ge. Under 40 cm⁻¹ the fit can be off by tens of cm⁻¹, and can hide a weak instability. A mode can be low because its atoms are heavy, so these shares needn't show which atom is held most loosely.", "At 600 K its phonons are strongly damped. Heat then also shifts their frequencies, which is left out, and can change the value by a third or more. This cell is nearly made up of copies of a smaller one, whose branches it folds together, so tunnelling's share isn't settled. In our test, on structures that a learned potential relaxed and with its forces, practically pure MgO, Si and AlN in cells of 16 to 64 atoms got 11 to 25% less conductivity than in their own cells, and up to 22% of it counted as tunnelling, against under 1%.", "A separate calculation of its harmonic spectrum, by frozen waves, found no imaginary mode at its own wavevectors."]}, "run_times": {"this_property": ["Drawing of randomly displaced supercells: 2 s on 4 vCPUs (Intel Xeon).", "r²SCAN+rVV10 single point, 76 runs: from 7 s to 47 s (both of those: 90 atoms, 1 k-point) on 16 vCPUs, summing to 20 min.", "r²SCAN+rVV10 single point, 6 runs (54 atoms, 1 k-point): 16 to 25 s each on 4 vCPUs (Intel Xeon), summing to 2.0 min.", "r²SCAN DFPT permittivity and Born charges with their ground state (18 atoms, 24 k-points, further k-points of its own for the field's response): 18 s on 16 vCPUs (AMD EPYC).", "phono3py and FourPhonon, phonon Boltzmann transport with three-phonon scattering and randomly sampled four-phonon processes, after a fit of force constants to given forces (18 atoms, 350 three-phonon q-points): 4.5 min on 16 vCPUs (Intel Xeon).", "Together these used 6.8 vCPU-hours."]}}